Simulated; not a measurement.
{"defect": "interstitial H", "place": "1.9 Å from the electrode's outer plane at interface 1", "stack": "monoclinic HfO₂(001) between TaC(001) electrodes", "series": ["Interstitial H, in a stack of monoclinic HfO₂(001) between TaC(001) electrodes, by its depth", "Interstitials at interface 1, in a stack of monoclinic HfO₂(001) between TaC(001) electrodes, by the element", "Interstitial H at the interface, for monoclinic HfO₂ between electrodes, by the electrode"], "model": "The clean cell has 310 atoms and an area of 132 Å², with sides of 11.5 and 11.6 Å. It repeats the electrode and the oxide with no vacuum, so it's a shorted capacitor with two interfaces, whose outer planes of metal are 19.3 Å apart. The electrode is 5 atomic planes of rock-salt TaC(001). It's strained by +1.8% and +0.5% in the plane, to fit the oxide, which has r²SCAN's lattice. The oxide has its exact formula, with no further oxygen for the electrode. From interface 1 to 2, its planes of 10 cations have 13, 17, 20, 20, 20, 18 and 12 O atoms before, between and after them. The electrode has drawn O outwards, so that the oxide's outer layers are rebuilt and have O vacancies of their own. The learned potential PET-MAD annealed its faces from 2200 K, with springs that kept the electrode whole and the layers from mixing. r²SCAN took the lowest of 2 such stacks, tried 14 local disturbances on it (none of the last round lowered it by over 0.06 eV), and relaxed its atoms and period. It is one model, and a real interface has many structures. ", "method": "Plane-wave PAW DFT, with waves that fade out about a cutoff of 510 eV and end at 561, a shifted 2×2×1 k-mesh and 0.2 eV of Gaussian smearing, extrapolated to none. The meta-GGA r²SCAN relaxed all the atoms. The screened hybrid HSE06, the meta-GGA LAK and the GGA PBEsol are single points on its structures. Each functional's last run had a search for lower electronic states, and a free spin unless a note says otherwise. A hybrid gives the oxide the widest gap of these, and is the least suited to the metal. The learned potential PET-MAD tried it in 14 voids of this region, and relaxed 28 more starts around the best. r²SCAN relaxed 5 of the resulting forms. Before r²SCAN's lowest form was chosen, another learned potential relaxed 64 distortions of the best so far, and r²SCAN relaxed 3 of the new forms that it gave. The lattice is the clean stack's. Every formation energy includes r²SCAN's step to a 4×4×1 mesh, which is −0.02 eV. The oxide's band edges are its bulk's in the same functional, lined up by the potential at its inner atoms. The cell is neutral, so any charge on the defect comes from the electrodes, whose Fermi level sets it. Every value is for this cell's 7.5 × 10¹³ defects per cm², with no correction to a lone defect. Inside the oxide that density favours smaller charges, lowers a positive defect's levels and raises a negative one's. No value has vibrations or temperature.", "known_errors": "Against 10 measured barriers for electrons, in stacks with stoichiometric interfaces, HSE06 was 1.34 eV off on average (42% of their size), mostly too low. That failed our check, as it did no better between like cases than predicting no change. Against 8 measured barriers for electrons, in stacks with oxidised interfaces, HSE06 was 0.80 eV off on average (25% of their size), mostly too low. That failed our check, as it did no better between like cases than predicting no change. A defect's shift of the barrier had the measured sign in 9 of 9 cases in HSE06, as a median over sites, though 7 of those medians were under 0.1 eV. No formation energy or size of a shift was checked. Where this model's barriers differ from a real gate's, a defect inside the oxide can take another charge there, and its energy differs by about its charge times that. In r²SCAN, doubling the cell's area (at one k-point) lowered the formation energies of charged defects inside the oxide by 0.07 to 0.21 eV in HfO₂ (four cases, averaging 3.5% of their mean size) and by 0.4 to 0.5 eV in SiO₂ (three, 23%). It moved two in amorphous Al₂O₃ by −0.1 and +0.7 eV, the second of which had rebuilt the small cell's glass, and two at an interface by up to 0.06 eV. A harder search, from other random starts, agreed within 0.02 eV in 22 of 23 sampled cases, and lowered one O vacancy in a glass by 1.4 eV (23%). Both used only PET-MAD. Further starts from another learned potential lowered 5 of 50 cases by over 0.1 eV, by a median of 0.4 eV (19%) and up to 4.8, and the method says whether this case had those. No search annealed, so a lower form can still be missed, above all in a glass.", "conventions": "A formation energy exchanges atoms with H₂ molecules. Edges and peaks count from the Fermi level, and the near atoms' places from the defect, with z rising through the oxide from interface 1 to 2. The barrier runs from the Fermi level to the oxide's conduction edge. The bands' shift fades towards a far electrode because the two are shorted. The barrier's shift follows that of the bands back to the nearer interface, and a positive one raises the electrode's effective work function. A peak is one in the density of Kohn–Sham states on the oxide's atoms near the defect, between −5 and +2.8 eV, and isn't a charge transition level. An orbital of both spins that lay wholly on those atoms would count as two states.", "formation_energy_eV": {"HSE06": -0.1, "LAK": -0.29, "r²SCAN": -0.17, "PBEsol": -0.16}, "shift_of_that_barrier_eV": {"HSE06": 0.14, "LAK": 0.13, "r²SCAN": 0.13, "PBEsol": 0.12}, "agreement_of_the_functionals": {"formation_energy": "the same sign in all, with a spread of 0.19 eV, or 106% of its mean size", "shift_of_the_barrier": "the same sign in all, with a spread of 0.02 eV, or 15% of its mean size"}, "relaxed_structure": {"r²SCAN": {"bonds_angstrom": {"H311": {"Ta119": 1.97, "Hf145": 2.0}}, "new_bonds_between_host_atoms_angstrom": {"O131–Hf142": 2.45}, "broken_bonds_angstrom": {"O137–Hf148": 3.03}, "largest_move_of_a_host_atom_angstrom": {"within 5 Å": 0.9, "beyond": 0.2}, "near_atoms_angstrom": {"H311": [0.0, 0.0, 0.0], "Ta119": [0.3, -0.41, -1.91], "Hf145": [0.34, 1.82, 0.74], "O155": [1.39, 0.16, 1.91], "O131": [-1.89, 1.69, 0.26], "O140": [0.87, -2.34, 0.66], "C127": [-0.03, 1.86, -1.8], "C115": [-1.85, -0.79, -1.8], "Hf147": [-2.71, 0.21, 1.33], "O156": [-1.42, -1.14, 2.44], "O161": [-0.72, 1.42, 2.65], "C108": [2.55, 0.05, -1.83], "O139": [2.23, 2.33, 0.2], "C114": [0.75, -2.6, -1.85], "Ta130": [-2.27, 1.47, -1.89], "Hf150": [2.3, -1.63, 1.73], "Hf141": [-0.7, -2.86, 1.59]}}}, "other_minima_without_the_electronic_search": {"r²SCAN": [{"eV_higher": 0.23, "bonded_to": "one C"}, {"eV_higher": 0.48, "bonded_to": "one C and one Ta"}, {"eV_higher": 1.29, "bonded_to": "one O"}]}, "electrons": {"HSE06": {"those_edges_as_the_layer_of_defects_shifts_them_eV": {"valence": -4.7, "conduction": 0.99}, "peaks_that_it_adds_in_that_gap": [{"eV": -4.38, "state": "filled", "states_on_the_near_atoms": 0.4, "mostly_on": ["H311", "O131"]}], "bader_electrons_gained_by_the_electrode": -0.46, "bader_charges": {"H311": -0.57, "Ta119": 2.04, "Hf145": 2.67}, "their_changes_from_the_clean_stack": {"Ta119": 0.05, "Hf145": -0.07}, "spin_on_the_near_atoms_muB": 0.0, "shift_of_the_oxide's_bands_eV_by_distance_from_that_interface": {"5 Å": 0.12, "8 Å": 0.08, "10 Å": 0.06, "13 Å": 0.04, "15 Å": 0.02}}, "LAK": {"those_edges_as_the_layer_of_defects_shifts_them_eV": {"valence": -4.06, "conduction": 0.75}, "peaks_that_it_adds_in_that_gap": "none found", "bader_electrons_gained_by_the_electrode": -0.47, "bader_charges": {"H311": -0.61, "Ta119": 2.19, "Hf145": 2.69}, "their_changes_from_the_clean_stack": {"Ta119": 0.08, "Hf145": -0.06}, "spin_on_the_near_atoms_muB": 0.0, "shift_of_the_oxide's_bands_eV_by_distance_from_that_interface": {"5 Å": 0.12, "8 Å": 0.08, "10 Å": 0.06, "13 Å": 0.04, "15 Å": 0.02}}, "r²SCAN": {"those_edges_as_the_layer_of_defects_shifts_them_eV": {"valence": -3.89, "conduction": 0.69}, "peaks_that_it_adds_in_that_gap": "none found", "bader_charges": {"H311": -0.57, "Ta119": 2.03, "Hf145": 2.62}, "their_changes_from_the_clean_stack": {"Ta119": 0.06, "Hf145": -0.06}, "spin_on_the_near_atoms_muB": 0.0, "shift_of_the_oxide's_bands_eV_by_distance_from_that_interface": {"5 Å": 0.12, "8 Å": 0.08, "10 Å": 0.06, "13 Å": 0.04, "15 Å": 0.02}}, "PBEsol": {"those_edges_as_the_layer_of_defects_shifts_them_eV": {"valence": -3.42, "conduction": 0.56}, "peaks_that_it_adds_in_that_gap": [{"eV": -3.09, "state": "filled", "states_on_the_near_atoms": 0.4, "mostly_on": ["H311", "O155"]}], "bader_electrons_gained_by_the_electrode": -0.4, "bader_charges": {"H311": -0.52, "Ta119": 1.86, "Hf145": 2.5}, "their_changes_from_the_clean_stack": {"Ta119": 0.04, "Hf145": -0.07}, "spin_on_the_near_atoms_muB": 0.0, "shift_of_the_oxide's_bands_eV_by_distance_from_that_interface": {"5 Å": 0.11, "8 Å": 0.07, "10 Å": 0.05, "13 Å": 0.03, "15 Å": 0.02}}}, "run_times": ["survey of an interstitial's places with the learned potential PET-MAD (311 atoms): 186 s on 16 vCPUs (AMD EPYC).", "search of the defect's forms with the learned potential PET-MAD (311 atoms): 702 s on 16 vCPUs (AMD EPYC).", "relaxation with r²SCAN, 9 runs (310 to 311 atoms): 148 to 718 s each on 32 vCPUs (AMD EPYC, Intel Xeon).", "single point with r²SCAN, 4 runs (310 to 311 atoms): 519 to 1,842 s each on 32 vCPUs (AMD EPYC, Intel Xeon).", "relaxations with a learned potential, and not DFT (311 atoms): 16 s on one shared H100.", "single point with HSE06, 2 runs (310 to 311 atoms): 305 to 325 s each on one H200.", "single point with LAK, 2 runs (310 to 311 atoms): 1,358 to 1,899 s each on 32 vCPUs (AMD EPYC, Intel Xeon).", "single point with PBEsol, 2 runs (310 to 311 atoms): 994 to 1,284 s each on 32 vCPUs (AMD EPYC, Intel Xeon)."]}